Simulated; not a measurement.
{"subject": "a clean grain boundary", "material": "Ta (bcc)", "boundary": "Σ41 (338)[1-10] symmetric tilt boundary", "method": "Plane-wave PAW DFT in our DFT code, at 0 K, without vibrations or spin–orbit coupling. The cell is a periodic bicrystal of 72 atoms, with two equivalent boundaries about 13 Å apart. r²SCAN relaxed its atoms (to 0.01 eV/Å, from a shaken start in place of the program's test for saddles) and its third vector, with the other two held at r²SCAN's bulk lattice. The boundary's energy is the bicrystal's excess over the perfect crystal, on the same k-points in the plane. The work of separation is the energy to part one boundary into two faces in the same repeat, so it has no plastic work and no larger reconstruction. The faces are as the cut leaves them, and may keep part of the boundary. r²SCAN relaxed the faces on a coarser mesh, and their energy is on the bicrystal's. The values in PBEsol and RPBE are single points on r²SCAN's structures, scaled evenly to each method's own bulk volume. The bicrystal's mesh has 64 k-points, a Gaussian smearing of 0.15 eV is extrapolated to none, and the smooth cutoff's middle is 450 eV in r²SCAN, 450 eV in PBEsol and 450 eV in RPBE. The search for lower electronic states was on for these energies.", "search": "Potentials only proposed the structures. 4,748 trials, many with annealing, varied the grains' slide and the boundary's number of atoms, in repeats of up to 2 coincidence cells. Most ran on the learned potential NEP89, and the learned potential PET-MAD ranked the best. The first two searches, which were independent, ended on the same energy. r²SCAN relaxed 5 candidates, and this is the lowest that ended soundly, or the simplest within 0.003 J/m² plus 0.7% of it. The cut is the weakest that the potential found among 58 flat and wavy ones, with the two weakest compared in r²SCAN.", "lab_check": "This sort missed its lab check, of clean boundaries in metals. The median of three of our higher-energy boundaries stood for a polycrystal. The energies were measured hot, and ours are at 0 K. Works of separation are unchecked.", "our_tests": "These are of samples from all our crystals. Of 62 boundaries searched again, about three times as long and from other seeds, 4 fell by 3 to 5% in energy and no other by over 1%. In 30, grains 1.7 times as thick changed the energy by 1.3% on average (at most 6.5%), and the excess volume by 0.03 Å (10% of its mean). Relaxing 13 again, with no symmetry and the program's own tolerances and test for saddles, left 12 within 0.5%, while one grain of the other transformed. On six, VASP's r²SCAN was within 3% of our DFT code's in the work of separation, and in the energy within 4%, or 0.003 J/m² for a twin of 0.02.", "doubts": ["Some of these results are doubtful; see the notes after them."], "geometry": {"relation": "The upper grain is the lower one turned by 180° about the boundary's normal.", "disorientation_deg": 55.9, "lower_grain's_directions": {"x": "[1-10]", "y": "[44-3]"}, "r²SCAN_lattice_constants_A": [3.305, 3.305, 3.305], "in_series": ["symmetric tilt about [1-10], at 55.9° (the tilt angle, which is 0° on (001))"]}, "boundary_energy_J_m2": {"r²SCAN": 1.167, "PBEsol": 1.2, "RPBE": 1.088}, "work_of_separation_J_m2": {"r²SCAN": 4.73, "PBEsol": 4.8, "RPBE": 4.04}, "agreement": "The methods agree on the sign of the boundary's energy, and span 10% of r²SCAN's value. The methods agree on the sign of the work of separation, and span 16% of r²SCAN's value.", "r²SCAN_plain_faces": {"about": "r²SCAN relaxed the perfect crystal's slab, 14 Å thick or more and in its smallest repeat, at the flat cut on this plane that the potential found weakest. Where the grains' planes differ, it's the mean of their two slabs. The work to those faces is the work of that cleaving less the boundary's energy.", "work_of_cleaving_the_perfect_crystal_J_m2": 5.86, "work_of_separation_to_those_faces_J_m2": 4.7}, "r²SCAN_form": {"about": "A bond joins atoms within 3.99 Å. An atom is disturbed if its nearest shells, of twelve or more atoms, lie, as a root mean square, over a tenth of the shortest bond from their places in either grain. A hole's radius is the distance from its middle to the nearest nucleus. Counts are for one boundary.", "excess_volume_A3_per_A2": 0.24, "repeat_in_coincidence_cells": 1, "repeat's_area_A2": 49.5, "the_boundary's_plane_is": "no mirror or glide plane", "disturbed_atoms_per_nm2": 28.3, "net_bonds_missing_per_nm2": 4.0, "bonds_cut_in_separation_per_nm2": 54.6, "shortest_distances_A": {"bicrystal": {"Ta–Ta": 2.54}, "bulk": {"Ta–Ta": 2.86}}, "roomiest_hole's_radius_A": {"bicrystal": 2.18, "bulk": 1.85}}, "r²SCAN_sites": {"about": "The 12 most disturbed of the boundary's unlike sites, and then the bulk's.", "columns": ["element", "height_over_the_boundary_A", "in_each_repeat", "bonds", "shortest_bond_A", "mean_bond_A", "voronoi_volume_A3", "bader_charge_e"], "rows": [["Ta", -0.45, 1, 12, 2.54, 2.99, 17.6, -0.39], ["Ta", -0.72, 1, 16, 2.91, 3.28, 21.9, 0.38], ["Ta", 1.01, 1, 13, 2.64, 3.02, 18.0, -0.02], ["Ta", 1.89, 1, 13, 2.62, 3.06, 18.8, -0.09], ["Ta", -0.43, 1, 14, 2.87, 3.11, 19.1, 0.05], ["Ta", -1.91, 1, 14, 2.83, 3.13, 19.2, -0.02], ["Ta", -0.39, 1, 14, 2.81, 3.07, 18.4, 0.04], ["Ta", -2.82, 1, 13, 2.54, 3.03, 17.9, -0.16], ["Ta", -1.64, 1, 14, 2.7, 3.07, 18.4, 0.04], ["Ta", -1.77, 1, 14, 2.79, 3.08, 18.4, -0.02], ["Ta", 1.01, 1, 14, 2.87, 3.16, 19.5, -0.07], ["Ta", 0.99, 1, 14, 2.79, 3.09, 18.3, -0.03], ["Ta", "bulk", null, 14, 2.86, 3.05, 18.0, 0.0]]}, "r²SCAN_other_forms": [{"repeat_in_coincidence_cells": 1, "boundary_energy_J_m2": 1.173, "excess_volume_A3_per_A2": 0.23}, {"repeat_in_coincidence_cells": 2, "boundary_energy_J_m2": 1.202, "excess_volume_A3_per_A2": 0.21}], "r²SCAN_structure": {"about": "The relaxed bicrystal, in Cartesian Å. One boundary lies at z = 13.38, and the other at about 0.", "cell": [[4.674, 0.0, 0.0], [-2.337, 10.581, 0.0], [0.0, 0.0, 26.768]], "atoms": ["Ta 1.17 4.39 0.99", "Ta 1.17 7.43 1.01", "Ta 1.17 1.49 1.01", "Ta -1.17 9.33 1.89", "Ta -1.17 6.41 2.24", "Ta 3.51 3.49 2.30", "Ta 3.51 0.60 2.41", "Ta 1.17 8.43 3.45", "Ta 1.17 5.51 3.58", "Ta 1.17 2.66 3.70", "Ta -1.17 10.47 4.26", "Ta -1.17 7.59 4.79", "Ta 3.51 4.71 4.97", "Ta 3.51 1.87 5.16", "Ta 1.17 9.66 5.84", "Ta 1.17 6.79 6.20", "Ta 1.17 3.93 6.36", "Ta 1.17 1.10 6.72", "Ta -1.17 8.87 7.33", "Ta -1.17 6.01 7.59", "Ta 3.51 3.15 7.79", "Ta 3.51 0.29 8.27", "Ta 1.17 8.07 8.81", "Ta 1.17 5.23 8.98", "Ta 1.17 2.37 9.20", "Ta -1.17 10.14 9.94", "Ta -1.17 7.29 10.21", "Ta 3.51 4.43 10.35", "Ta 3.51 1.52 10.57", "Ta 1.17 9.41 11.47", "Ta 1.17 6.59 11.62", "Ta 1.17 3.69 11.75", "Ta 1.17 0.58 12.66", "Ta 3.51 2.43 12.93", "Ta -1.17 8.26 12.95", "Ta -1.17 5.35 12.99", "Ta 1.17 6.19 14.37", "Ta 1.17 3.15 14.39", "Ta 1.17 9.09 14.39", "Ta 3.51 1.25 15.27", "Ta 3.51 4.17 15.62", "Ta -1.17 7.09 15.68", "Ta -1.17 9.99 15.80", "Ta 1.17 2.15 16.83", "Ta 1.17 5.07 16.96", "Ta 1.17 7.92 17.08", "Ta 3.51 0.11 17.64", "Ta 3.51 2.99 18.18", "Ta -1.17 5.87 18.35", "Ta -1.17 8.71 18.54", "Ta 1.17 0.92 19.22", "Ta 1.17 3.79 19.58", "Ta 1.17 6.65 19.74", "Ta 1.17 9.48 20.11", "Ta 3.51 1.71 20.71", "Ta 3.51 4.57 20.98", "Ta -1.17 7.43 21.17", "Ta -1.17 10.29 21.66", "Ta 1.17 2.51 22.20", "Ta 1.17 5.35 22.36", "Ta 1.17 8.21 22.59", "Ta 3.51 0.44 23.32", "Ta 3.51 3.29 23.60", "Ta -1.17 6.15 23.73", "Ta -1.17 9.06 23.95", "Ta 1.17 1.17 24.86", "Ta 1.17 3.99 25.00", "Ta 1.17 6.89 25.13", "Ta 1.17 10.00 26.05", "Ta -1.17 8.15 26.32", "Ta 3.51 2.32 26.33", "Ta 3.51 5.23 26.38"]}, "notes_on_the_results": {"doubts": ["The grains are distorted even in their middles (an atom's neighbours lie up to 0.21 Å from their places), so the two boundaries interact. ", "Its other forms may differ from it only in their grains' thickness.", "In r²SCAN the cleaved cell is spin-polarised."]}, "run_times": ["search for the boundary's low forms, on the learned potential NEP89 (in LAMMPS) and the learned potential PET-MAD, 2 runs: 759 to 782 s each on 16 vCPUs (AMD EPYC, Intel Xeon).", "r²SCAN relaxation of the bulk, in our DFT code (1 atoms): 16 s on 16 vCPUs (AMD EPYC).", "r²SCAN relaxation of one form of the boundary, with single points of it and of the perfect crystal, in our DFT code, 4 runs (66 to 72 atoms): 897 to 1,590 s each on 16 vCPUs (AMD EPYC 9755, Intel Xeon, Intel Xeon 6975P-C).", "r²SCAN relaxation of one form of the boundary, with single points of it and of the perfect crystal, in our DFT code (146 atoms): 1,175 s on 32 vCPUs (Intel Xeon).", "r²SCAN single points of the bicrystal and the perfect crystal, in our DFT code, 2 runs (66 to 72 atoms): 1,738 to 1,817 s each on 16 vCPUs (AMD EPYC, Intel Xeon 6975P-C).", "search for the weakest cut, on the learned potential PET-MAD (72 atoms): 94 s on 16 vCPUs (AMD EPYC).", "r²SCAN relaxation and single point of the cleaved cell, in our DFT code, 3 runs (39 to 72 atoms): 1,861 to 7,286 s each on 16 vCPUs (AMD EPYC).", "PBEsol relaxation of the bulk, in our DFT code (1 atoms): 15 s on 16 vCPUs (AMD EPYC).", "PBEsol single points of the bicrystal and the perfect crystal, in our DFT code (72 atoms): 739 s on 16 vCPUs (Intel Xeon).", "PBEsol single point of the cleaved cell, in our DFT code (72 atoms): 1,017 s on 16 vCPUs (Intel Xeon).", "RPBE relaxation of the bulk, in our DFT code (1 atoms): 19 s on 16 vCPUs (AMD EPYC).", "RPBE single points of the bicrystal and the perfect crystal, in our DFT code (72 atoms): 816 s on 16 vCPUs (Intel Xeon).", "RPBE single point of the cleaved cell, in our DFT code (72 atoms): 1,828 s on 16 vCPUs (Intel Xeon).", "r²SCAN single points of the bicrystal and the perfect crystal, in our DFT code (146 atoms): 4,489 s on 32 vCPUs (Intel Xeon).", "search for the perfect crystal's weakest flat cut, on the learned potential PET-MAD (39 atoms): 20 s on 8 vCPUs (AMD EPYC)."]}